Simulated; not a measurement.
{"formula": "Ba3Sr2Ca4Mg3Si6O24", "space_group": "P3", "property": "Bader charges", "method": {"name": "r²SCAN, with Bader's analysis of the density", "program": "our DFT code", "known_error": "In our tests on over 100 crystals, our DFT code's and VASP's mean charges of an element differed by 0.01 e in the median, and by about 0.3 e at most, in perchlorates, where our DFT code's match a calculation with all the electrons."}, "notes": ["A Bader charge is not an oxidation state: in a salt it's usually smaller, and in an alloy it also counts how the atoms share the space.", "Our own script averages the atoms' charges, and gives any maximum of the density on a bond between two like atoms of a non-metal or metalloid to those atoms.", "The remaining notes are on the crystal's structure and ground state.", "The gap in r²SCAN is typically 20 to 30% too narrow, by our tests."], "structure": {"cell": {"a": 5.449, "c": 20.647}, "sites": [["Ba", "1a", 0, 0, 0], ["Ba", "1a", 0, 0, 0.3302], ["Ba", "1a", 0, 0, 0.6644], ["Sr", "1b", "1/3", "2/3", 0.5495], ["Sr", "1b", "1/3", "2/3", 0.8856], ["Ca", "1b", "1/3", "2/3", 0.2184], ["Ca", "1c", "2/3", "1/3", 0.1121], ["Ca", "1c", "2/3", "1/3", 0.4425], ["Ca", "1c", "2/3", "1/3", 0.7766], ["Mg", "1a", 0, 0, 0.1661], ["Mg", "1a", 0, 0, 0.4961], ["Mg", "1a", 0, 0, 0.8317], ["Si", "1b", "1/3", "2/3", 0.0773], ["Si", "1b", "1/3", "2/3", 0.4047], ["Si", "1b", "1/3", "2/3", 0.741], ["Si", "1c", "2/3", "1/3", 0.2556], ["Si", "1c", "2/3", "1/3", 0.5881], ["Si", "1c", "2/3", "1/3", 0.9234], ["O", "1b", "1/3", "2/3", 0], ["O", "1b", "1/3", "2/3", 0.3272], ["O", "1b", "1/3", "2/3", 0.6637], ["O", "1c", "2/3", "1/3", 0.0013], ["O", "1c", "2/3", "1/3", 0.3335], ["O", "1c", "2/3", "1/3", 0.666], ["O", "3d", 0.1147, 0.3549, 0.1088], ["O", "3d", 0.1204, 0.3531, 0.7726], ["O", "3d", 0.123, 0.3534, 0.4369], ["O", "3d", 0.3502, 0.1978, 0.5558], ["O", "3d", 0.3499, 0.1989, 0.8913], ["O", "3d", 0.3551, 0.2391, 0.2238]], "relaxed_in": "r²SCAN", "starting_structure": "a calculated one from the Materials Project"}, "values": {"mean_charges_e": {"Ba": 1.62, "Sr": 1.61, "Ca": 1.62, "Mg": 1.77, "Si": 3.29, "O": -1.65}, "mean_basin_volumes_Å3": {"Ba": 22.5, "Sr": 15.4, "Ca": 11.9, "Mg": 4.5, "Si": 2.8, "O": 14.8}}, "ground_state": {"method": "r²SCAN", "program": "our DFT code", "energy_above_hull_meV_per_atom": 5, "magnetic_order": "none"}, "run_times": {"this_property": ["Our DFT code, r²SCAN single point with Bader charges (42 atoms, 98 k-points): 29 s on 16 vCPUs (AMD EPYC)."]}}